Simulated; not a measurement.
{"formula": "Ba2Cu2CrF12", "space_group": "P-1", "property": "orbital make-up of the electronic states", "method": {"name": "r²SCAN+U (U = 3 eV on Cu and 1 eV on Cr), with Löwdin's projections of the states", "program": "our DFT code", "known_error": "In our tests on eleven compounds of Cr to Ni, VASP's U, which acts on other orbitals than our DFT code's, gave the d states 1 to 9 points more of the valence edge, in one made the lowest empty state another band's, and moved the d states' centre up by up to 0.4 eV and the anion's p down by up to 0.6 in the five where those were compared, while another choice of orbitals often changes a share by 10 to 60% of itself."}, "notes": ["Our DFT code projects the states on free atoms' orbitals, made orthogonal by Löwdin's method, and our own script averages over energy, so counts and shares are approximate.", "A shell's centre is the mean energy of the middle 80% of its filled states, over all its element's atoms, and its marks are the means around their 10% and 90% points. Its count includes its share of the bonds, so a formally empty shell has one too.", "What a shell has below the lowest energy that is counted, as in the 2s bands of N, O and F, is left out, so its count can be short.", "Energies are from the valence-band top, and states are counted down to −12 eV, or −17 for Ba 5p. A shell may have gaps between its marks, so its centre is a mean and needn't be a level. Weight in a distant band can pull a mark far out, and the centre too.", "The U lowers the filled states of the shell that it acts on and raises the empty ones, so these figures depend on its size.", "The shares of the highest filled and the lowest empty state are means over any states that are degenerate with them. Those within 0.3 eV can differ, since a flatter band nearby can outweigh that state.", "The rest of the states lies in shells that aren't named, such as most elements' outer s, or in no orbital, as between the atoms. Most metals' empty p shells aren't projected on, so their neighbours' counts and shares take in part of that weight.", "The empty d shell of Ba is projected on for the shares, and not for the counts.", "The d shell of Ba is wide enough to take in part of the neighbours' states, so its weight in the filled states can be too high.", "These states are calculated without spin–orbit coupling, which would split Ba 5p.", "The remaining notes are on the crystal's structure and ground state.", "In our tests on five chlorides and bromides, the gap in r²SCAN with a U was up to 1.5 eV too narrow. We have tested no fluoride, whose gap may be several eV too narrow.", "r²SCAN+U can choose the wrong magnetic order, or give one to a crystal that really has none."], "caution": "The crystal's structure or ground state is in some doubt; see the notes after the results.", "structure": {"cell": {"a": 5.289, "b": 6.998, "c": 7.299, "alpha": 65.33, "beta": 70.03, "gamma": 72.4}, "sites": [["Ba", "2i", 0.2163, 0.291, 0.2837], ["Cu", "2i", 0.4504, 0.7153, 0.3307], ["Cr", "1a", 0, 0, 0], ["F", "2i", 0.0309, 0.7352, 0.0023], ["F", "2i", 0.0967, 0.8891, 0.2555], ["F", "2i", 0.2322, 0.4532, 0.56], ["F", "2i", 0.3292, 0.8481, 0.5312], ["F", "2i", 0.358, -0.0011, 0.8633], ["F", "2i", 0.4633, 0.4122, 0.867]], "relaxed_in": "r²SCAN+U (U = 3 eV on Cu and 1 eV on Cr)", "starting_structure": "a guess, made by putting other elements into another crystal's structure, and relaxing or resizing it with learned potentials"}, "values": {"filled_shells": {"Ba 5p": {"electrons_per_atom": 6.0, "centre_eV": -9.68, "lower_mark_eV": -9.8, "upper_mark_eV": -8.8}, "Cu 3d": {"electrons_per_atom": 9.1, "centre_eV": -2.73, "lower_mark_eV": -5.1, "upper_mark_eV": -0.6}, "Cr 3d": {"electrons_per_atom": 3.7, "centre_eV": -3.61, "lower_mark_eV": -5.7, "upper_mark_eV": -0.6}, "F 2p": {"electrons_per_atom": 5.7, "centre_eV": -2.99, "lower_mark_eV": -5.2, "upper_mark_eV": -1.1}}, "shares_within_0.3_eV_of_the_valence_band_top_percent": {"Cu 3d": 55, "F 2p": 36, "Cr 3d": 6, "the rest": 3}, "shares_within_0.3_eV_of_the_conduction_band_bottom_percent": {"Cr 3d": 62, "F 2p": 29, "Cu 3d": 5, "Ba 5d": 1, "the rest": 4}, "shares_of_the_highest_filled_state_percent": {"Cu 3d": 58, "F 2p": 39, "Cr 3d": 1, "the rest": 2}, "shares_of_the_lowest_empty_state_percent": {"Cr 3d": 64, "F 2p": 28, "Cu 3d": 4, "Ba 5d": 1, "the rest": 4}}, "ground_state": {"method": "r²SCAN+U", "program": "our DFT code", "energy_above_hull_meV_per_atom": 5, "magnetic_order": "antiferromagnetic"}, "notes_on_the_results": {"notes": ["The highest energy at which Ba 5p holds most of the states is −9.52 eV, and the next band begins 3.40 eV above that.", "The remaining notes are on the crystal's structure and ground state.", "The electrons with a U may settle in several states, and this is the lowest that a search found in this cell."]}, "run_times": {"this_property": ["Our DFT code, r²SCAN+U single point with density of states, 2 runs (34 atoms, 72 k-points, 440-point k-mesh for the density of states, spin-polarised): 3.2 to 3.5 min each on 16 vCPUs (AMD EPYC).", "Of these, the runs added for the analysis of the shells (methods run: r²SCAN+U) used 52 vCPU-minutes.", "Of these, the runs added for the analysis of the band edges (methods run: r²SCAN+U) used 55 vCPU-minutes.", "A calculation may also rest on runs that weren't added for it."]}}